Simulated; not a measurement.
{"formula": "Ni(SO4)2", "space_group": "C2/m", "property": "dielectric response", "method": {"name": "r²SCAN+U+rVV10 (U = 2.4 eV on Ni) finite displacements for the vibrations and the Born charges, by forces and Berry phases, and PBEsol+U (U = 6.2 eV on Ni) perturbation theory for the electronic permittivity, at 0 K, in its magnetic order", "program": "dft", "known_error": "In our tests on magnetic insulators, nearly all with a U, PBEsol's electronic permittivity on its own structures was typically 17% above the measured one (17 crystals, whose mean errors ran from 5 to 40%), and in CrN, where it stood in as it does here, both permittivities were about 35% above those of one measured film, but no tested crystal was made of layers or chains."}, "notes": ["The indices and the reflectance, at normal incidence, hold well below the gap and above the vibrations, and the polarisability is by Clausius and Mossotti's relation. A single permittivity is a mean over directions, and the single index and the reflectance follow from the mean electronic permittivity. The principal indices are listed lowest first, and the birefringence is their spread.", "Tensors have x along a and y in the plane of a and b, and a Born tensor is that of the atom at its site's listed position, with a row for each direction of the field. An element's sites are numbered in the structure's order.", "The listed frequencies are harmonic, at Γ and transverse, with each degenerate set given once. Stability away from Γ wasn't calculated.", "The remaining notes are on the crystal's structure and ground state.", "In our tests on oxides, the gap in r²SCAN with a U missed measured ones by 0.5 eV on average, and was about as often too wide as too narrow.", "r²SCAN+U+rVV10 can choose the wrong magnetic order, or give one to a crystal that really has none."], "caution": "Some of these results are doubtful; see the notes after them.", "values": {"static_permittivity": 12.5, "electronic_permittivity": 7.46, "ionic_permittivity": 5.07, "refractive_index": 2.73, "principal_refractive_indices": [1.63, 2.197, 3.861], "birefringence": 2.231, "reflectance_below_the_gap": 0.215, "electronic_polarisability_Å3_per_formula_unit": 21.9, "static_permittivity_tensor": [[5.66, 0, 0.08], [0, 2.94, 0], [0.08, 0, 29.0]], "electronic_permittivity_tensor": [[5.18, 0, 1.87], [0, 2.66, 0], [1.87, 0, 14.6]], "born_charges_e": [{"site": "Ni", "mean": 1.79, "tensor": [[1.5, 0, -0.61], [0, 0.83, 0], [-1.74, 0, 3.05]]}, {"site": "S", "mean": 3.2, "tensor": [[1.58, 0, -0.4], [0, 1.48, 0], [-7.87, 0, 6.55]]}, {"site": "O1", "mean": -0.95, "tensor": [[-0.07, 0, 0.05], [0, -0.42, 0], [1.83, 0, -2.37]]}, {"site": "O2", "mean": -0.98, "tensor": [[-0.6, 0, -0.37], [0, -0.51, 0], [2.0, 0, -1.82]]}, {"site": "O3", "mean": -1.08, "tensor": [[-0.83, -0.28, 0.52], [-0.04, -0.48, 0], [2.46, -0.1, -1.94]]}], "infrared_active_frequencies_cm-1": [147, 227, 263, 325, 367, 423, 473, 534, 558, 578, 606, 908, 914, 1001, 1256], "permittivity_that_each_adds": [0.02, 1.24, 0.01, 0.92, 0.0, 0.02, 0.04, 0.72, 1.44, 0.08, 0.02, 0.11, 0.02, 0.3, 0.12], "other_optical_frequencies_cm-1": [73, 154, 199, 216, 250, 304, 357, 519, 554, 574, 617, 879, 948, 991, 1263], "highest_polar_longitudinal_frequency_cm-1": 1287}, "structure": {"cell": {"a": 9.042, "b": 6.762, "c": 4.443, "beta": 98.87}, "sites": [["Ni", "2a", 0, 0, 0], ["S", "4i", 0.195, 0, 0.6549], ["O", "4i", 0.1707, 0, 0.3143], ["O", "4i", 0.353, 0, 0.7486], ["O", "8j", 0.1108, 0.1691, 0.7772]], "relaxed_in": "r²SCAN+U+rVV10 (U = 2.4 eV on Ni)", "starting_structure": "a calculated one from the Alexandria database"}, "ground_state": {"method": "r²SCAN+U+rVV10", "program": "dft", "energy_above_hull_meV_per_atom": 189, "magnetic_order": "ferrimagnetic", "kind_of_order_is_decided_in_this_method": false}, "notes_on_the_results": {"notes": ["Perturbation theory here doesn't take r²SCAN with spin, so the electronic permittivity is PBEsol+U's, on the same structure. HSE06 gave no electronic permittivity. In HSE06 the crystal doesn't keep its magnetic order. So PBEsol stood in for HSE06, with a U of 6.2 eV on Ni. In our tests PBEsol+U's value was 8 to 34% above HSE06's in seven magnets, and 81% in one with a narrow gap, so it doesn't compare well with another crystal's in HSE06.", "Of the 5.07 that the ions add to the mean permittivity, 1.44 comes from the vibration at 558 cm⁻¹ (kinetic energy 55% O and 41% S), 1.24 from that at 227 cm⁻¹ (95% O) and 0.92 from that at 325 cm⁻¹ (65% Ni and 27% O). The polar vibrations' mean frequency, weighted by what each adds and taken over inverse squares, is 350 cm⁻¹.", "The lowest optical vibration's kinetic energy is 75% O and 25% S, and the highest one's 64% O and 36% S.", "With so narrow a gap the electronic permittivity can be far off.", "The structure's symmetry forbids piezoelectricity.", "A comparison in PBEsol, with a U of 6.2 eV on Ni, without dispersion forces, on the crystal relaxed again, gave no result. In PBEsol+U the crystal has no gap, so it screens a steady field completely. That relaxation, and any run in PBEsol with phonons or Berry phases, count in this record's times, but not in its values.", "The remaining notes are on the crystal's structure and ground state.", "The crystal's relaxation moved far from the starting structure.", "The magnetic order is undecided, since the lowest states are too close to rank with confidence."]}, "run_times": {"this_property": ["r²SCAN+U+rVV10 finite-difference Γ-point phonons with their ground state (11 atoms, 288 k-points, spin-polarised): 3.0 min on 16 vCPUs (AMD EPYC).", "r²SCAN+U+rVV10 single point with Berry-phase polarisation, 21 runs (11 atoms, 441 k-points, spin-polarised): 9 to 64 s each on 16 vCPUs, summing to 8.4 min.", "HSE06 single point, 2 runs (11 atoms, 60 k-points, spin-polarised): 3.8 to 4.9 min each on 16 vCPUs (AMD EPYC).", "PBEsol+U single point, 7 runs (11 atoms, spin-polarised): from 4 s (45 k-points, light settings) to 12 s (288 k-points) on 4 vCPUs, summing to 52 s.", "PBEsol+U search for the lowest filling of the orbitals, 3 runs (11 atoms, spin-polarised, light settings): from 7 s (15 k-points) to 9 s (30 k-points) on 4 vCPUs, summing to 25 s.", "PBEsol+U single point with band energies, 4 runs (11 atoms, spin-polarised): from 8 s (288 k-points, bands at 62 k-points) to 18 s (288 k-points, bands at 258 k-points) on 16 vCPUs, summing to 54 s.", "PBEsol+U DFPT permittivity and Born charges with their ground state (11 atoms, 288 k-points, further k-points of its own for the field's response, spin-polarised): 38 s on 16 vCPUs (AMD EPYC).", "PBEsol+U relaxation, 3 runs (11 atoms, spin-polarised): from 14 s (192 k-points, 3 steps) to 45 s (147 k-points, 21 steps) on 16 vCPUs, summing to 73 s.", "Together these used 6.2 vCPU-hours."]}}